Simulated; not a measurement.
{"formula": "La5Fe2Cu", "space_group": "I4/mcm", "property": "relaxed structure and formation energy", "method": {"name": "r²SCAN", "program": "dft", "known_error": "On magnetic metals in our tests, it missed measured formation enthalpies by 0.08 eV per atom and volumes by 2% on average. Its competing phases and elements may have used any of our builds. Put on one zero, their energies agreed within 0.13 meV per atom in nine of ten, but about one magnetic run in fifty ended in another state."}, "notes": ["A learned potential took the relaxation's first steps, and DFT finished it. No distortion of lower symmetry was looked for, except any that an order of spins or orbitals brings, so the crystal may be unstable against one.", "The hull is built from a list of measured and predicted phases of these elements, in the same method. Most of those were relaxed by a learned potential and then loosely by DFT, which in a few left the potential's cell as it was.", "In our tests the cohesive energies of 22 transition metals missed by 0.4 eV per atom on average, and a compound carries its elements' errors in proportion.", "The states at the Fermi level are averaged over about 0.1 eV.", "A label such as La1 counts that element's sites, in the structure's order.", "The formation energy is relative to double hcp La, ferromagnetic bcc Fe and fcc Cu.", "Our list of phases has no other structure of this formula, so none was compared.", "r²SCAN puts the magnetic metals Cr, Fe and Co too low in energy beside many of their compounds, so one that has been made can seem unstable, most of all where that element is among its competing phases. In our tests, the formation energies of CoSb, Co₂P, Zr₂Co, HfCo₂, FeGe, FeSi and Cr₃Si lay about 0.1 to 0.2 eV per atom above measured ones, but those of Pt's alloys with Cr or Fe (CrPt₃, FePt, FePt₃ and Fe₃Pt) lay about as far below.", "r²SCAN can give a metal moments that are too large, or that the real one lacks, and can choose the wrong order."], "structure": {"cell": {"a": 7.485, "c": 15.689}, "sites": [["La", "4c", 0, 0, 0], ["La", "16l", 0.1769, 0.6769, 0.1446], ["Fe", "8h", 0.3924, 0.8924, 0], ["Cu", "4a", 0, 0, 0.25]], "relaxed_in": "r²SCAN", "before_relaxation": {"source": "a guess, made by putting other elements into a known structure and scaling its cell", "space_group": "I4/mcm", "cell": {"a": 7.676, "c": 14.522}, "sites": [["La", "4c", 0, 0, 0], ["La", "16l", 0.1733, 0.6733, 0.1379], ["Fe", "8h", 0.388, 0.888, 0], ["Cu", "4a", 0, 0, 0.25]]}}, "values": {"formation_energy_eV_per_atom": 0.099, "energy_above_hull_meV_per_atom": 142, "cohesive_energy_eV_per_atom": 4.01, "band_gap_eV": 0.0, "states_at_fermi_level_per_eV_per_atom": 0.88, "unenhanced_sommerfeld_coefficient_mJ_per_K2_per_mol_of_atoms": 2.07, "density_g_per_cm3": 6.57, "volume_Å3_per_atom": 27.47, "magnetic_order": "antiferromagnetic", "kind_of_order_is_decided_in_this_method": true, "net_moment_μB_per_formula_unit": 0.0, "dimensions_of_bonding": 3, "is_polar": false, "nearest_neighbours_Å": {"Fe–Fe": 2.28, "La–Fe": 3.05, "La–Cu": 3.21}, "neighbours": {"La1": "4 Fe at 3.05 Å, 8 La at 3.57 Å and 2 Cu at 3.92 Å", "La2": "3 Fe (2 at 3.15 and 1 at 3.22 Å), 2 Cu at 3.21 Å and 8 La at 3.57 to 3.90 Å", "Fe": "1 Fe at 2.28 Å and 8 La (2 at 3.05, 4 at 3.15 and 2 at 3.22 Å)", "Cu": "10 La (8 at 3.21 and 2 at 3.92 Å)"}, "lowest_mixture_of_other_formulas": [{"formula": "La2Cu", "space_group": "Pnma", "share_of_atoms": 0.375, "formation_energy_eV_per_atom": -0.115, "structure_is_by_analogy": true}, {"formula": "La", "share_of_atoms": 0.375}, {"formula": "Fe", "share_of_atoms": 0.25}], "energy_above_that_mixture_meV_per_atom": 142}, "run_times": {"relaxation_and_ground_state": ["The learned potential PET-OMat, first guess at the structure, which DFT may not use (16 atoms): 8 s on 4 vCPUs (AMD EPYC).", "r²SCAN single point, 2 runs (16 atoms, spin-polarised): 1.7 min (75 k-points, light settings) and 6.9 min (3×3×3 k-mesh) on 4 vCPUs (Intel Xeon).", "r²SCAN single point (16 atoms, 128 k-points, spin-polarised, light settings): 34 s on 16 vCPUs (AMD EPYC).", "r²SCAN relaxation, 3 runs (16 atoms, 5×5×5 k-mesh, spin-polarised): from 23 s (2 steps) to 55 s (11 steps) on 16 vCPUs (AMD EPYC), summing to 1.8 min.", "r²SCAN single point, 2 runs (16 atoms, 75 k-points, light settings): 18 s and 55 s (spin-polarised) on 4 vCPUs (Intel Xeon).", "r²SCAN single point, 15 runs (spin-polarised): from 9 s (16 atoms, 75 k-points, light settings) to 4.0 min (32 atoms, 64 k-points, light settings) on 16 vCPUs, summing to 14 min.", "r²SCAN single point with band energies (16 atoms, 200 k-points, bands at 110 k-points, spin-polarised): 2.4 min on 16 vCPUs (Intel Xeon).", "Together these used 5.5 vCPU-hours."]}}